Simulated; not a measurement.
{"formula": "Rb2GaNp3O12", "space_group": "R-3m", "property": "magnetic ground state among collinear orders", "method": {"name": "r²SCAN", "program": "dft", "known_error": "On compounds of Ce, Yb and the actinides in our tests, it told rightly whether a magnet has a net moment or is an antiferromagnet in 29 of 41, and gave moments to 30 of 43 that have no magnetic order."}, "notes": ["The moments are spins alone, and a site's is that within a sphere whose radius is about 0.4 of its atom's shortest bond.", "A label such as O1 counts that element's sites, in the structure's order.", "The values with spin–orbit coupling rest on a further run, with no atom moved and the spins started along c. All the others leave it out. A small change in an actinide's spin doesn't show that the coupling matters little.", "The polarisation is averaged over about 0.1 eV.", "A partly filled 5f shell has several states in r²SCAN, and a calculation can end in one that is up to 0.1 eV per atom above the lowest, with another gap and another ranking of the magnetic orders.", "The moments on neptunium are the spins alone, without the orbital moment, which opposes the spin and is usually as large or larger. The real moments on neptunium, and their order, may be quite different, or they may vanish.", "r²SCAN can give a metal moments that are too large, or that the real one lacks, and can choose the wrong order."], "caution": "Some of these results are doubtful; see the notes after them.", "structure": {"cell": {"a": 7.81, "c": 17.385}, "sites": [["Rb", "6c", 0, 0, 0.3719], ["Ga", "3a", 0, 0, 0], ["Np", "9d", 0.5, 0, 0.5], ["O", "18h", 0.1209, 0.8791, 0.9375], ["O", "18h", 0.1289, 0.8711, 0.1947]], "relaxed_in": "r²SCAN", "starting_structure": "a calculated one from the Alexandria database"}, "values": {"magnetic_order": "ferrimagnetic", "kind_of_order_is_decided_in_this_method": false, "net_moment_μB_per_formula_unit": 0.0, "site_moments_μB": {"Np": [0.49, -0.94], "O1": [0.04, -0.02], "O2": [0.01, -0.01]}, "spin_polarisation_at_fermi_level_percent": 99, "whole_band_gap_of_the_insulating_spin_eV": 1.37, "with_spin_orbit": {"sizes_of_spin_moments_μB": {"Np": {"from": 0.43, "to": 0.88}}}, "without_it_on_the_same_k_points": {"sizes_of_spin_moments_μB": {"Np": {"from": 0.49, "to": 0.94}}}, "list_of_orders": [{"order": "spins opposed in none of the Np–Np pairs at 3.90 Å, all at 6.22 Å and none at 6.76 Å", "energy_meV_per_magnetic_atom": -0.6}, {"order": "parallel spins", "energy_meV_per_magnetic_atom": 0}, {"order": "spins opposed in 2/3 of the Np–Np pairs at 3.90 Å, 2/3 at 6.22 Å and 1/3 at 6.76 Å", "energy_meV_per_magnetic_atom": 1.0}, {"order": "the ground state's order (spins opposed in 2/3 of the Np–Np pairs at 3.90 Å, 2/3 at 6.22 Å and 2/3 at 6.76 Å)", "energy_meV_per_magnetic_atom": 1.0}]}, "ground_state": {"method": "r²SCAN", "program": "dft", "energy_above_hull_meV_per_atom": 57}, "notes_on_the_results": {"notes": ["By their coarse meshes of k-points, the list's energies can be several meV off.", "The magnetic order is undecided, since the lowest states are too close to rank with confidence. One of them has a net moment of 2.0 μB per formula unit, and the values are for another. Spins are opposed in 2/3 of the Np–Np pairs at 3.91 Å.", "This is the lowest state found from seven collinear starts. The list's distances and energies, per Np, are from rougher runs with fewer k-points, on the structure to which parallel spins first relaxed. With the two compared states relaxed and with the full k-points, this state lies 3.5 meV per Np below parallel spins. The order that is lowest in the list ends 11.1 meV per Np above this one. It seems to lack the change of structure that this one has. So that difference may be no coupling of the spins, and the pattern of the opposed spins is in doubt. The list leaves out further states, from +1.2 up.", "Parallel spins gain 8.2 meV per Np by a distortion that changes the crystal's symmetry, to which an opposed order led, and the comparison allows for that. Much of that gain may come from another filling of the f orbitals, and not from the atoms' moves.", "In its magnetic order, a distortion strains the crystal by up to 0.4% and shifts atoms by up to 0.03 Å, which is averaged out in the structure that is given. Before that averaging, 2/3 of Np has 6 O (2 at 1.91, 2 at 2.08 and 2 at 2.11 Å) and 1/3 has 6 O (2 at 1.92 and 4 at 2.13 Å).", "The ground state's Fermi level lies about 0.2 eV above a gap of about 0.4 eV, with 2 electrons between them for every 18 atoms, and less than 0.1 eV below a gap of about 1.1 eV, with 1 hole between them for every 18 atoms. It is a half-metal, with its gap in the spin of the negative moments. r²SCAN puts the filled 5f levels of neptunium too high and the empty ones too low, which can close a gap, and then makes its magnetic order and spin polarisation unreliable. Such salts are usually insulators, so the real crystal may well have a gap."]}}